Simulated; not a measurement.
{"formula": "Cu2GeS3", "space_group": "Cc", "property": "sound speeds, the Debye temperature, and rough estimates of the thermal conductivity", "method": {"name": "Christoffel's equation for sound, starting from the crystal as relaxed in r²SCAN+rVV10", "program": "dft", "run_in": "r²SCAN+rVV10", "by_quantity": ["Debye temperature, longitudinal speed of sound, transverse speed of sound: r²SCAN+rVV10, from the elastic constants"], "in_general": "The elastic constants, from strained cells in the ground state's own method, give the speeds and the Debye temperature. Cahill's model gives the conductivity of a glass, and Slack's formula a rough one for the crystal, with no scattering calculated and the anharmonicity guessed from Poisson's ratio. In our test on 51 measured crystals, with r²SCAN's elastic constants, Slack's was typically off by a factor of 2.6, either way. The ground state's own program gives the stresses. Our own scripts fit the elastic constants to them, and apply the published formulas."}, "structure": {"cell": {"a": 6.396, "b": 11.168, "c": 6.415, "beta": 109.03}, "sites": [["Cu", "4a", 0, 0.0848, 0], ["Cu", "4a", 0.0035, 0.2526, 0.4994], ["Ge", "4a", 0.0198, 0.4125, 0.0189], ["S", "4a", 0.3788, 0.0824, 0.133], ["S", "4a", 0.38, 0.2475, 0.6261], ["S", "4a", 0.3845, 0.4154, 0.1244]], "relaxed_in": "r²SCAN+rVV10", "starting_structure": "a calculated one from the Materials Project"}, "values": {"longitudinal_sound_speed_of_a_polycrystal_in_km/s": 5.46, "shear_sound_speed_of_a_polycrystal_in_km/s": 2.85, "Debye_mean_of_the_sound_speeds_in_km/s": 3.15, "highest_sound_speed_in_any_direction_in_km/s": 5.9, "lowest_sound_speed_in_any_direction_in_km/s": 2.24, "acoustic_impedance_of_a_polycrystal_in_MRayl": 24.8, "Debye_temperature_from_the_elastic_constants_in_K": 358, "least_lattice_thermal_conductivity_at_300_K_by_Cahill's_model_in_W/(m_K)": 0.81, "lattice_thermal_conductivity_at_300_K_by_Slack's_formula_in_W/(m_K)": 3.4}, "notes_on_the_results": {"notes": ["Sound, from the elastic constants by the DFT code's r²SCAN+rVV10: in a polycrystal 5.46 km/s lengthwise and 2.85 in shear, from a bulk modulus of 86.1 GPa, a shear modulus of 36.8 GPa and a density of 4.54 g/cm³. Its acoustic impedance is 24.8 MRayl.", "The three waves' speeds in km/s are 5.76, 3.06 and 2.56 along a; 5.74, 3.32 and 2.24 along b; 5.55, 2.94 and 2.58 along c. Over all directions they range from 2.24 to 5.90.", "Debye temperature: 358 K, from a mean speed of 3.15 km/s, which is over the single crystal's directions and weights the slowest waves most.", "Cahill's model gives 0.81 W/(m K) at 300 K for the conductivity that its lattice would have as a glass, which is roughly the least that it could have.", "Slack's formula gives 3.4 W/(m K) at 300 K, for 12 atoms in the primitive cell and a Grüneisen parameter of 1.86, which is only guessed from Poisson's ratio, 0.31. No scattering of phonons was calculated."]}, "run_times": {"this_calculation": ["r²SCAN+rVV10 relaxation in a fixed cell for the elastic constants, 7 runs (12 atoms, 11×11×11 k-mesh): from 3.3 min to 14 min (both of those: 6 steps) on 16 vCPUs, summing to 45 min.", "r²SCAN+rVV10 relaxation in a fixed cell for the elastic constants (12 atoms, 11×11×11 k-mesh, 5 steps): 43 s on one H100 GPU.", "Together these used 12 vCPU-hours and 43 s of an H100."]}}